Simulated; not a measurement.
{"formula": "Nb2Ni3S8", "space_group": "Pbam", "property": "Bader charges", "method": {"name": "r²SCAN, with Bader's analysis of the density", "program": "our DFT code", "known_error": "In our tests on over 100 crystals, our DFT code's and VASP's mean charges of an element differed by 0.01 e in the median, and by about 0.3 e at most, in perchlorates, where our DFT code's match a calculation with all the electrons."}, "notes": ["Sites are numbered by element in the order of the structure's list, and are given only where an element's atoms differ by 0.05 e or more.", "A Bader charge is not an oxidation state: in a salt it's usually smaller, and in an alloy it also counts how the atoms share the space.", "Our own script averages the atoms' charges, and gives any maximum of the density on a bond between two like atoms of a non-metal or metalloid to those atoms."], "caution": "The crystal's structure or ground state is in some doubt; see the notes after the results.", "structure": {"cell": {"a": 10.369, "b": 14.232, "c": 3.332}, "sites": [["Ni", "2a", 0, 0, 0], ["Ni", "4g", 0.1482, 0.267, 0], ["Nb", "4h", 0.1878, 0.8742, 0.5], ["S", "4g", 0.0138, 0.8451, 0], ["S", "4g", 0.2119, 0.0004, 0], ["S", "4h", 0.0791, 0.3594, 0.5], ["S", "4h", 0.2326, 0.7079, 0.5]], "relaxed_in": "r²SCAN", "starting_structure": "a calculated one from the Open Quantum Materials Database"}, "values": {"mean_charges_e": {"Ni": 0.52, "Nb": 1.85, "S": -0.66}, "charges_of_unlike_sites_e": {"S1": -0.77, "S2": -0.73, "S3": -0.56, "S4": -0.56}, "mean_basin_volumes_Å3": {"Ni": 11.1, "Nb": 11.7, "S": 23.4}}, "ground_state": {"method": "r²SCAN", "program": "our DFT code", "energy_above_hull_meV_per_atom": 0, "magnetic_order": "none"}, "notes_on_the_results": {"notes": ["The remaining notes are on the crystal's structure and ground state.", "In r²SCAN, a gap as narrow as this crystal's is often half the real one, or less."]}, "run_times": {"this_property": ["Our DFT code, r²SCAN single point with Bader charges (26 atoms, 84 k-points): 26 s on 16 vCPUs (AMD EPYC)."]}}